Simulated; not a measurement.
{"formula": "K3PmBi2Se6", "space_group": "C2/m", "property": "refractive index and optical absorption", "method": {"name": "r²SCAN+rVV10 by independent particles, moved to HSE06's gap, without excitons, local fields, phonons or spin–orbit coupling", "program": "Our DFT code (and our DFT code for the ground state's spin–orbit coupling)", "known_error": "We have no test with 4f electrons held in the core, and in our tests on 54 other crystals with direct gaps over 1.2 eV, it missed the refractive index measured below the gap by 3% on average."}, "notes": ["If p, d or f levels of Bi form a band edge, spin–orbit coupling mixes them, which can brighten a weak or forbidden transition, though not one that parity forbids. The 4f electrons of Pm are held in the core, so every transition from or to them is missing, and the real crystal can absorb light below these onsets.", "The onsets share the error of HSE06's gap. In our tests on 56 compounds of Tl, Pb or Bi, HSE06 without spin–orbit coupling missed the measured gap by 0.5 eV on average, and was usually too wide.", "Coordinates of k are in the reciprocal axes of the conventional cell.", "The remaining notes are on the crystal's structure and ground state.", "Pm is calculated as trivalent, with its 4f electrons held in the core, so their moment and levels are left out. Its PAW file is pslibrary's, regenerated with an added f projector that was set by agreement with VASP.", "Without spin–orbit coupling, the gap in r²SCAN+rVV10 of a compound of Pb, Bi or Po can be far wider than the real one, as it is in PbTe and Bi₂Te₃.", "With spin–orbit coupling a gap in r²SCAN+rVV10 is usually too narrow, so it needn't be nearer the real one than the gap without."], "structure": {"cell": {"a": 7.401, "b": 12.82, "c": 7.979, "beta": 108}, "sites": [["K", "2a", 0, 0, 0], ["K", "4g", 0, 0.332, 0], ["Pm", "2d", 0, 0.5, 0.5], ["Bi", "4h", 0, 0.1666, 0.5], ["Se", "4i", 0.2385, 0, 0.7149], ["Se", "8j", 0.2379, 0.3334, 0.7144]], "relaxed_in": "r²SCAN+rVV10", "starting_structure": "a calculated one from the Alexandria database"}, "values": {"refractive_index_at_long_wavelengths": 2.71, "electronic_permittivity": 7.37, "refractive_index_at_589_nm": 3.04, "refractive_index_at_589_nm_by_polarisation": {"perpendicular to the ab plane": 2.77, "along b": 3.17, "along a": 3.17}, "birefringence_at_long_wavelengths": 0.251, "birefringence_at_589_nm": 0.395, "abbe_number": null, "onset_of_direct_absorption_at_1_per_μm_eV": 2.98, "onset_above_band_gap_eV": 0.39, "onset_of_direct_absorption_at_10_per_μm_eV": 3.04, "direct_absorption_at_589_nm_per_μm": 0, "efficiency_of_an_ideal_solar_cell_0.5_μm_thick_by_direct_absorption_percent": 4.6}, "ground_state": {"method": "r²SCAN+rVV10", "program": "Our DFT code, and our DFT code for spin–orbit coupling", "energy_above_hull_meV_per_atom": 0, "magnetic_order_without_4f_moments": "none"}, "notes_on_the_results": {"notes": ["Every transition is moved up by 0.29 eV, which makes the least direct gap 2.66 eV, as in HSE06. The band gap in HSE06 is 2.59 eV, and without phonons nothing is absorbed between the two.", "The transition across r²SCAN+rVV10's least direct gap, at the zone-boundary point k = (0, 0, 0.5), is forbidden or nearly so: its Kane energy 2|p|²/m is under 0.01 eV. The first transition at that point whose mean Kane energy is 1 eV or more lies 0.64 eV higher.", "Direct absorption that is under 1 per μm, but can still matter in a thick piece, begins at the least direct gap of 2.66 eV.", "The polarisations' onsets lie close together: their spread, from where one reaches 1 per μm to where all do, is 0.01 eV.", "Up to 10 eV, the mean ε₂, smoothed by 0.1 eV, has peaks of 16 at 4.1 eV, 13 at 4.8 eV and 6.9 at 6.5 eV.", "The mean index rises by 0.3406 from 656 to 486 nm, for an Abbe number of 6.0, which doesn't count, since the crystal absorbs at or near those wavelengths.", "The mean indices, the absorption, its onsets and the efficiency are from n and k averaged over the three principal polarisations, whose permittivities are the eigenvalues of the complex tensor. The electronic permittivity is the mean of those eigenvalues in the static limit, and so needn't be the mean index squared.", "Sunlight (AM1.5G) offers 5.2 mA/cm² above the band gap of 2.59 eV, of which a film 500 nm thick on a mirror, with no reflection at its front, absorbs 2.2 by direct transitions. With only the radiative loss of a perfect absorber with that gap, a film's efficiency would be 4.6%.", "Spin–orbit coupling, which is left out, narrows the least direct gap by an estimated 0.60 eV, and may move the onsets by as much. The absorption at 589 nm could then be much stronger. A solar cell's efficiency could be far from this one. That estimate is from r²SCAN's gaps with and without the coupling, in our DFT code.", "The remaining notes are on the crystal's structure and ground state.", "The earlier builds can't add it with PAW files that hold 4f electrons in the core. The two runs' gaps are 1.69 eV with the coupling and 2.30 eV without it, and the gap that is given adds that change to the ground state's own."]}, "run_times": {"this_property": ["Our DFT code, HSE06 single point with band energies (12 atoms, 3×3×3 k-mesh, bands at 6 k-points): 2.2 min on 16 vCPUs (Intel Xeon).", "Our DFT code, r²SCAN+rVV10 single point with independent-particle optics (12 atoms, 48 k-points, 151 bands, k·p interpolation between the k-points): 2.2 min on 4 vCPUs (Intel Xeon).", "Our DFT code, r²SCAN+rVV10 single point with independent-particle optics (12 atoms, 48 k-points, 1 k-point for the optics, 28 empty bands): 40 s on 4 vCPUs (Intel Xeon).", "Together these used 47 vCPU-minutes."]}}